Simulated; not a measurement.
{"formula": "Na2Ce2USe6", "space_group": "C2/m", "property": "effective masses", "method": {"name": "r²SCAN+rVV10 without spin–orbit coupling or phonons, as the bare bands' conductivity masses, averaged over each edge's carriers at 300 K", "program": "The DFT code and BoltzTraP2 26.3.1"}, "notes": ["A carrier's mass is the harmonic mean over directions.", "The distance to the next band is the least at one k-point, among the states within 0.1 eV of the edge.", "The masses are averaged over magnetic domains.", "A density-of-states mass is that of one band with both spins which would hold as many carriers.", "The moments are held in their order, which a real crystal may have lost at 300 K. Another order, even of nearly the same energy, can halve or double a heavy mass.", "Values are capped at 50 mₑ. A heavier mass is only rough, and the interpolation's noise can make it far too light.", "In reality an actinide's 5f bands are much changed by spin–orbit coupling and by correlation, which are left out, so the figures for any edge that is made of them are only a rough guide.", "Coordinates of k are in the reciprocal axes of the conventional cell.", "The remaining notes are on the crystal's structure and ground state.", "r²SCAN leaves the 4f electron of trivalent Ce at the Fermi level, which can make an insulator a metal. A partly filled 4f shell has several states in r²SCAN, and a calculation can end in one that is up to 0.1 eV per atom above the lowest.", "A partly filled 5f shell has several states in r²SCAN, and a calculation can end in one that is up to 0.1 eV per atom above the lowest, with another gap and another ranking of the magnetic orders.", "The ground state's moments on uranium are the spins alone, without the orbital moments that spin–orbit coupling brings. The real moments on uranium, and their order, may be quite different, or they may vanish.", "r²SCAN puts the filled 5f levels of uranium too high and the empty ones too low, so the real gap may be much wider than r²SCAN's.", "r²SCAN+rVV10 can choose the wrong magnetic order, or give one to a crystal that really has none."], "caution": "Some of these results are doubtful; see the notes after them.", "values": {"electron_mass_mₑ": 11, "electron_masses_by_direction_mₑ": {"at 3° from a": 6.5, "along b": 12, "at 3° from the normal to the ab plane": 30}, "electron_density_of_states_mass_mₑ": 7.0, "effective_density_of_conduction_states_at_300_K_per_cm3": 4.6e+20, "conduction_bottom_at": "zone-boundary point k = (0, 1, 0.5)", "distance_to_the_next_conduction_band_of_its_spin_eV": 0.11, "distance_to_the_conduction_bottom_of_the_other_spin_eV": 0.75, "hole_mass_mₑ": "over 50", "hole_masses_by_direction_mₑ": {"at 4° from c": "over 50", "along b": "over 50", "at 4° from the normal to the bc plane": "over 50"}, "hole_density_of_states_mass_mₑ": 27, "effective_density_of_valence_states_at_300_K_per_cm3": 3.6e+21, "valence_top_at": "Γ", "distance_to_the_next_valence_band_of_its_spin_eV": 0.58, "distance_to_the_valence_top_of_the_other_spin_eV": 0.02}, "structure": {"cell": {"a": 7.438, "b": 12.79, "c": 7.185, "beta": 110.12}, "sites": [["Na", "4g", 0, 0.17, 0], ["Ce", "4h", 0, 0.3345, 0.5], ["U", "2c", 0, 0, 0.5], ["Se", "4i", 0.2379, 0, 0.2658], ["Se", "8j", 0.2376, 0.1626, 0.7344]], "relaxed_in": "r²SCAN+rVV10", "starting_structure": "a calculated one from the Alexandria database"}, "ground_state": {"method": "r²SCAN+rVV10", "program": "dft", "energy_above_hull_meV_per_atom": 48, "magnetic_order": "ferrimagnetic", "kind_of_order_is_decided_in_this_method": false}, "notes_on_the_results": {"notes": ["Holes, whose edge lies at Γ: 410 mₑ at 4° from c, 850 along b and 2500 at 4° from the normal to the bc plane, with a harmonic mean of 750. Their density-of-states mass, that of one band with both spins which would hold as many carriers as all their valleys do, is 27.4 mₑ. At the edge's own wavevector, the next band of its spin lies 1.68 eV lower. Among the states within 0.1 eV of the edge, that vertical distance falls to about 0.58 eV. The other spin's edge lies about 0.02 eV lower.", "The gap of these bands, 0.25 eV, is well under HSE06's, 2.42, so their edges may be other states than the real ones, or have other shapes.", "The conduction band may be cerium's 4f, which r²SCAN misplaces.", "The remaining notes are on the crystal's structure and ground state.", "The magnetic order is undecided, since the lowest states are too close to rank with confidence.", "A distortion to a lower symmetry strains the crystal by up to 0.2%, which is averaged out in the structure that is given."], "on_the_method": {"known_error": "We have no test on magnets or on bands as narrow as its electrons' and holes', whose masses depend strongly on the functional, and whose real carriers often hop as small polarons."}}, "run_times": {"this_property": ["r²SCAN+rVV10 single point with band energies, 4 runs (11 atoms, 150 k-points, spin-polarised): from 1.9 min (bands at 92 k-points) to 3.6 min (bands at 320 k-points) on 16 vCPUs (Intel Xeon), summing to 11 min.", "BoltzTraP2, band interpolation and Boltzmann transport (11 atoms, 5 bands, 348 irreducible k-points): 3 s on 4 vCPUs (AMD EPYC).", "Together these used 2.9 vCPU-hours."]}}